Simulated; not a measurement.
{"material": "amorphous Sr₀.₈Ga₀.₂O₁.₁ on 4H-SiC", "family": "amorphous insulators on GaN and silicon carbide", "design": {"channel": "4H-SiC", "host": "Sr", "guest": "Ga", "share": 0.2, "nitrogen": 0}, "what": "one cell of amorphous Sr₀.₈Ga₀.₂O₁.₁", "formula": "Ga10Sr40O55", "method": "Quenched from the melt with the learned potential PET-MAD, which also gave the vibrations, and relaxed with its cell in r²SCAN (our DFT code). The gap with vibrations is from one snapshot, so its difference from the gap at rest is noisy. A gap is at Γ. It passes over one filled level for every 20 anions, and up to as many empty ones that are spread over fewer than ten atoms. Our DFT code is version 0.2.0, and VASP is version 6.6.1, in our patched build r10. PET-MAD gives forces in two ways, as the gradient of its energy and by a quicker direct prediction, which needn't agree with it. This cell was quenched with the gradient, and the glasses in the method's own check against measurements with the direct forces. The optical permittivity is from r²SCAN in VASP.", "check_against_measurements": {"summary": "Barriers for holes were compared with 18 photoemission values from three groups, mostly of simple oxides on GaN. A change of insulator within one group's values was 0.63 eV off, against 1.03 eV for predicting no change, but among the metal oxides alone it was hardly better than predicting no change. Barriers for electrons failed the same check (1.6 eV off, no better than no change), and oxynitrides, the interface's own dipole and the other properties are unchecked.", "properties": {"barrier for holes": {"bar": "missed, with an error in a change of 0.63 eV, where 0.5 was allowed and predicting no change gives 1.03", "least_change_taken_as_resolved": "0.65 eV"}}, "failed": {"barrier for electrons": "an error in a change of 1.63 eV, against a bar of 0.50 and 1.60 for predicting no change"}}, "known_limit": "Against 12 measured cases on GaN and SiC, ten of this method's conduction edges were within about 0.8 eV, as often high as low. MgO's was about 3 eV too low, and that of an oxide of Al and Ti 1.5 eV too high. So a change in the barrier for electrons between insulators was no better than predicting none.", "caveats": ["By our own rule, a cell is partly crystallised if its cations' strongest Bragg peak is over half a perfect crystal's. Glassy ones have 0.15 to 0.4 of it, and some lie between.", "The hybrid's gaps of these glasses can miss those of real films by about 2 eV either way. Silica's is 9.9 eV against a measured 8.9 (Afanas'ev and Stesmans, 2000), and MgO's barriers on GaN are 2.3 eV for holes and 0.1 for electrons, against a measured 1.2 and 2.8 (Supardan and colleagues, 2019)."], "quench_ps": 13.8, "partly_crystallised": false, "density_g_cm3": 4.421, "optical_permittivity_zz": 3.205, "gap_ev": {"r2scan": 2.867, "hse06": 3.841, "dielectric_dependent_pbe0": 5.102, "dielectric_dependent_pbe0_with_vibrations": 4.889}, "cations": {"Ga": {"anions_around": 4.0, "median_bond_angstrom": 1.856}, "Sr": {"anions_around": 5.575, "median_bond_angstrom": 2.534}}, "largest_force_left_ev_angstrom": 0.043, "structure_from_learned_potential": {"lattice_angstrom": [[12.383, 0.0, 0.0], [0.0, 12.383, 0.0], [0.0, 0.0, 12.383]], "sites_fractional": [["O", 0.7902, 0.1574, 0.1386], ["Sr", 0.6918, 0.3135, 0.2233], ["O", 0.3101, 0.9845, 0.7935], ["Sr", 0.4753, 0.2622, 0.0285], ["O", 0.5784, 0.4189, 0.0989], ["O", 0.374, 0.8345, 0.0239], ["Sr", 0.2969, 0.1534, 0.6036], ["Sr", 0.236, 0.5192, 0.8817], ["Sr", 0.4577, 0.6627, 0.9967], ["Sr", 0.1165, 0.1995, 0.8694], ["Ga", 0.1083, 0.7111, 0.7826], ["Ga", 0.5061, 0.789, 0.2609], ["Sr", 0.2025, 0.8943, 0.9487], ["O", 0.9499, 0.2206, 0.5216], ["O", 0.1666, 0.3051, 0.5445], ["Sr", 0.1041, 0.4801, 0.6258], ["Sr", 0.7128, 0.533, 0.029], ["O", 0.4685, 0.6594, 0.1978], ["O", 0.7793, 0.485, 0.594], ["Sr", 0.9504, 0.4326, 0.9051], ["O", 0.3143, 0.2306, 0.8005], ["O", 0.5038, 0.4242, 0.3534], ["Sr", 0.4517, 0.2069, 0.3607], ["Ga", 0.3439, 0.1061, 0.8735], ["Sr", 0.7716, 0.8106, 0.3169], ["O", 0.5803, 0.7573, 0.3884], ["O", 0.109, 0.115, 0.6898], ["Sr", 0.9511, 0.263, 0.1177], ["O", 0.266, 0.5518, 0.0783], ["Sr", 0.364, 0.4646, 0.4926], ["Sr", 0.8211, 0.2886, 0.6476], ["Sr", 0.9643, 0.0051, 0.1393], ["O", 0.7367, 0.979, 0.4077], ["Sr", 0.4077, 0.0015, 0.1415], ["O", 0.9686, 0.1265, 0.9755], ["O", 0.7572, 0.1014, 0.6148], ["O", 0.7795, 0.7683, 0.7114], ["O", 0.7758, 0.4516, 0.3457], ["Sr", 0.3945, 0.6538, 0.7071], ["Sr", 0.9495, 0.5317, 0.2271], ["Sr", 0.6281, 0.5768, 0.3036], ["O", 0.9904, 0.9181, 0.5508], ["Sr", 0.1527, 0.9272, 0.6623], ["Sr", 0.6117, 0.3695, 0.5087], ["O", 0.4588, 0.5346, 0.8499], ["Sr", 0.5901, 0.1176, 0.7215], ["O", 0.7251, 0.6847, 0.1547], ["Ga", 0.0577, 0.2343, 0.6223], ["O", 0.2775, 0.965, 0.5254], ["O", 0.492, 0.101, 0.9059], ["Ga", 0.6899, 0.8072, 0.0753], ["O", 0.2836, 0.4992, 0.6743], ["O", 0.1231, 0.3719, 0.9773], ["Sr", 0.4195, 0.4684, 0.1899], ["O", 0.6288, 0.3124, 0.7189], ["O", 0.9912, 0.5033, 0.4525], ["O", 0.8006, 0.5499, 0.8576], ["O", 0.0796, 0.6875, 0.6387], ["O", 0.6588, 0.2027, 0.3952], ["O", 0.5945, 0.8783, 0.1717], ["Sr", 0.2045, 0.9512, 0.3501], ["O", 0.3852, 0.8666, 0.2945], ["O", 0.0437, 0.5871, 0.8399], ["O", 0.6911, 0.963, 0.8193], ["Sr", 0.6513, 0.6972, 0.562], ["O", 0.8078, 0.8962, 0.056], ["Sr", 0.6708, 0.0548, 0.2378], ["Sr", 0.8907, 0.6177, 0.7013], ["Sr", 0.9172, 0.7352, 0.9626], ["Sr", 0.4496, 0.903, 0.488], ["O", 0.633, 0.7615, 0.9404], ["O", 0.5316, 0.0633, 0.537], ["Ga", 0.6706, 0.8168, 0.7978], ["Sr", 0.0111, 0.7433, 0.4677], ["O", 0.4242, 0.297, 0.5459], ["Ga", 0.1937, 0.4193, 0.1012], ["O", 0.5278, 0.163, 0.1796], ["Ga", 0.8433, 0.5187, 0.4606], ["O", 0.5449, 0.7898, 0.7169], ["O", 0.525, 0.5459, 0.5901], ["O", 0.0292, 0.1429, 0.2678], ["Ga", 0.673, 0.0862, 0.4905], ["Sr", 0.7801, 0.0707, 0.9652], ["O", 0.0964, 0.3945, 0.2114], ["Sr", 0.926, 0.0488, 0.4265], ["O", 0.133, 0.8918, 0.1389], ["Sr", 0.6394, 0.501, 0.7576], ["O", 0.2648, 0.0903, 0.9999], ["O", 0.1431, 0.7439, 0.3235], ["Sr", 0.4232, 0.3695, 0.7302], ["O", 0.994, 0.6917, 0.1299], ["Sr", 0.2726, 0.7295, 0.1772], ["O", 0.9521, 0.8798, 0.2984], ["O", 0.3123, 0.3273, 0.1232], ["O", 0.249, 0.7184, 0.83], ["Sr", 0.1988, 0.1776, 0.1636], ["Sr", 0.0534, 0.3128, 0.3855], ["Ga", 0.0477, 0.7945, 0.2196], ["O", 0.815, 0.6679, 0.444], ["O", 0.8594, 0.4292, 0.0882], ["O", 0.0016, 0.3293, 0.7319], ["Sr", 0.4726, 0.9067, 0.871], ["O", 0.3093, 0.0978, 0.2858], ["O", 0.0353, 0.8337, 0.8342], ["Sr", 0.8685, 0.9481, 0.6921]]}, "structure_after_r2scan": {"lattice_angstrom": [[12.676, -0.503, -0.001], [-0.503, 12.227, -0.408], [-0.001, -0.408, 12.349]], "sites_fractional": [["O", 0.7983, 0.1677, 0.15], ["Sr", 0.6931, 0.3095, 0.2401], ["O", 0.2178, 0.0325, 0.81], ["Sr", 0.4697, 0.2182, 0.044], ["O", 0.5863, 0.3789, 0.0967], ["O", 0.3361, 0.7964, 0.042], ["Sr", 0.2786, 0.1446, 0.6237], ["Sr", 0.2548, 0.4613, 0.8574], ["Sr", 0.4654, 0.6472, 0.0101], ["Sr", 0.0941, 0.2007, 0.8396], ["Ga", 0.133, 0.7024, 0.7801], ["Ga", 0.5028, 0.7682, 0.2851], ["Sr", 0.1818, 0.8866, 0.9649], ["O", 0.9582, 0.2416, 0.4895], ["O", 0.1813, 0.3042, 0.5256], ["Sr", 0.1065, 0.4994, 0.6176], ["Sr", 0.7187, 0.5042, 0.0213], ["O", 0.4684, 0.6281, 0.2282], ["O", 0.8346, 0.513, 0.6092], ["Sr", 0.9646, 0.4578, 0.8902], ["O", 0.2931, 0.2607, 0.8241], ["O", 0.4884, 0.3754, 0.3641], ["Sr", 0.4605, 0.1676, 0.3711], ["Ga", 0.322, 0.1264, 0.8748], ["Sr", 0.7653, 0.7772, 0.2717], ["O", 0.5903, 0.7659, 0.4034], ["O", 0.0691, 0.1073, 0.6449], ["Sr", 0.9521, 0.2748, 0.0799], ["O", 0.3083, 0.5193, 0.0476], ["Sr", 0.359, 0.4049, 0.5153], ["Sr", 0.8388, 0.3102, 0.6296], ["Sr", 0.9315, 0.0346, 0.1998], ["O", 0.7747, 0.9714, 0.3861], ["Sr", 0.4059, 0.9566, 0.1584], ["O", 0.92, 0.1431, 0.9085], ["O", 0.7836, 0.1027, 0.5995], ["O", 0.7195, 0.7493, 0.7244], ["O", 0.7367, 0.4479, 0.389], ["Sr", 0.4285, 0.6379, 0.7026], ["Sr", 0.99, 0.5606, 0.2203], ["Sr", 0.5905, 0.5665, 0.4023], ["O", 0.926, 0.8757, 0.6006], ["Sr", 0.1359, 0.9086, 0.6728], ["Sr", 0.6116, 0.3447, 0.5183], ["O", 0.4971, 0.5368, 0.8433], ["Sr", 0.6007, 0.1094, 0.7001], ["O", 0.6954, 0.6897, 0.0813], ["Ga", 0.0615, 0.2457, 0.5931], ["O", 0.2758, 0.9576, 0.5495], ["O", 0.4663, 0.1263, 0.8426], ["Ga", 0.6531, 0.8247, 0.0583], ["O", 0.2894, 0.5037, 0.6679], ["O", 0.1137, 0.3602, 0.9793], ["Sr", 0.4349, 0.4352, 0.1943], ["O", 0.6588, 0.3202, 0.7108], ["O", 0.9832, 0.5226, 0.4165], ["O", 0.8287, 0.5835, 0.871], ["O", 0.0869, 0.6998, 0.6327], ["O", 0.6658, 0.1868, 0.3937], ["O", 0.5745, 0.8579, 0.184], ["Sr", 0.221, 0.9229, 0.3686], ["O", 0.3794, 0.8301, 0.3201], ["O", 0.103, 0.5624, 0.8152], ["O", 0.7029, 0.9847, 0.8034], ["Sr", 0.7289, 0.8298, 0.5421], ["O", 0.7726, 0.9214, 0.0773], ["Sr", 0.6754, 0.039, 0.2345], ["Sr", 0.9009, 0.6947, 0.7115], ["Sr", 0.8782, 0.7535, 0.9866], ["Sr", 0.4436, 0.8748, 0.5227], ["O", 0.5748, 0.8243, 0.9318], ["O", 0.5734, 0.0164, 0.5198], ["Ga", 0.634, 0.846, 0.7908], ["Sr", 0.0055, 0.7397, 0.4588], ["O", 0.4393, 0.2509, 0.58], ["Ga", 0.2109, 0.4046, 0.0915], ["O", 0.5306, 0.1246, 0.1833], ["Ga", 0.8431, 0.5329, 0.4613], ["O", 0.5111, 0.8418, 0.7074], ["O", 0.5347, 0.5231, 0.5812], ["O", 0.0422, 0.195, 0.2195], ["Ga", 0.7022, 0.0748, 0.4737], ["Sr", 0.751, 0.0855, 0.9752], ["O", 0.1499, 0.4643, 0.2151], ["Sr", 0.9435, 0.0358, 0.4829], ["O", 0.0841, 0.9324, 0.1251], ["Sr", 0.6766, 0.5435, 0.7357], ["O", 0.323, 0.0583, 0.0075], ["O", 0.1247, 0.7339, 0.2831], ["Sr", 0.4751, 0.342, 0.7649], ["O", 0.9253, 0.7381, 0.1715], ["Sr", 0.2747, 0.6695, 0.1884], ["O", 0.0109, 0.9156, 0.345], ["O", 0.3039, 0.2986, 0.1169], ["O", 0.262, 0.7786, 0.7922], ["Sr", 0.2051, 0.1322, 0.1576], ["Sr", 0.0692, 0.3369, 0.3579], ["Ga", 0.041, 0.828, 0.2203], ["O", 0.8146, 0.6801, 0.4331], ["O", 0.8834, 0.4504, 0.0827], ["O", 0.0193, 0.3339, 0.7144], ["Sr", 0.407, 0.9002, 0.865], ["O", 0.3085, 0.0689, 0.291], ["O", 0.0329, 0.7925, 0.8511], ["Sr", 0.8816, 0.0186, 0.7391]]}, "run_times": ["r²SCAN and HSE06 on the channel's crystal in our DFT code (8 atoms): 8 s on 16 vCPUs (Intel Xeon).", "melt and quench of the insulator on the channel with PET-MAD, 10 runs (285 atoms): 1,102 to 1,656 s each on 16 vCPUs (AMD EPYC).", "r²SCAN relaxation of the stack in our DFT code, 10 runs (381 atoms): 275 to 847 s each on 16 vCPUs (AMD EPYC, Intel Xeon).", "melt, quench and vibrations of the glass with PET-MAD, on its energy's gradient, 6 runs (105 atoms): 2,584 to 2,946 s each on 4 vCPUs (AMD EPYC).", "r²SCAN relaxation of the glass in our DFT code, 6 runs (105 atoms): 150 to 628 s each on 16 vCPUs (AMD EPYC, Intel Xeon).", "levels of the glass in our DFT code, once with HSE06 and twice with dielectric-dependent PBE0, 6 runs (105 atoms): 450 to 543 s each on 16 vCPUs (AMD EPYC, Intel Xeon)."]}